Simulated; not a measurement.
{"formula": "CeCr2Al20", "space_group": "Fd-3m", "property": "surface energy and work function", "of": {"face": "(1 1 0)", "terminations": ["CrAl, with 2 Al at 0.18 Å beneath it as cut", "2 Al, with 5 Al at 0.99 Å beneath it as cut"]}, "method": {"name": "r²SCAN on a slab", "program": "dft", "known_error": "In our r²SCAN tests on four faces of Fe and Ni, work functions were 0.25 to 1.0 eV too low, and Fe's mean surface energy matched measurement; other magnets' are untested."}, "notes": ["The slab was started in the crystal's magnetic order, and no other was tried at the face.", "Its f electrons can settle in other orbitals than the crystal's, which isn't checked directly. In our tests that moved a metal's surface energy by about 0.1 J/m², and made an oxide's far too high.", "The surface stress is rough: in our test on one face of a metal, it went from 0.8 to 1.9 N/m with the mesh and the thickness.", "The moments are sizes, for each element's outermost atoms, however deep those lie. Each is within a sphere whose radius is about 0.4 of its atom's shortest bond, so a change in that bond at the face changes the value by that alone.", "The slab's two sides differ, so its energy and stress are their means, and any pair of numbers is in the order of the terminations.", "The slab is bare and stoichiometric. A learned potential (PET-OMat) chose its cut and starting positions, from which r²SCAN relaxed it, with its middle held. A reconstruction may have been missed, and no other thickness was tried.", "The remaining notes are on the crystal's structure and ground state.", "r²SCAN leaves the 4f electron of trivalent Ce at the Fermi level, which can make an insulator a metal. A partly filled 4f shell has several states in r²SCAN, and a calculation can end in one that is up to 0.1 eV per atom above the lowest.", "r²SCAN can give a metal moments that are too large, or that the real one lacks, and can choose the wrong order."], "caution": "Some of these results are doubtful; see the notes after them.", "structure": {"origin_choice": 2, "cell": {"a": 14.375}, "sites": [["Ce", "8a", 0.125, 0.125, 0.125], ["Cr", "16d", 0.5, 0.5, 0.5], ["Al", "16c", 0, 0, 0], ["Al", "48f", 0.4894, 0.125, 0.125], ["Al", "96g", 0.0584, 0.0584, 0.3263]], "relaxed_in": "r²SCAN", "starting_structure": "a measured one from the Crystallography Open Database", "slab": {"atoms": 92, "thickness_A": 10.2, "surface_cell": {"a": 10.16, "b": 14.38, "gamma": 90.0}}}, "values": {"mean_surface_energy_J_per_m2": 1.24, "work_function_eV": [4.17, 4.36], "mean_tensile_surface_stress_averaged_over_directions_N_per_m": 2.0, "outer_atoms_move_out_from_slab_middle_A": [{"Cr": -0.02, "Al": -0.3}, {"Al": 0.03}], "moment_within_spheres_of_topmost_atoms_μB": [{"Cr": 3.34}, {"Cr": 1.02}], "their_moment_within_spheres_in_the_crystal_μB": [{"Cr": 1.78}, {"Cr": 1.78}]}, "ground_state": {"method": "r²SCAN", "program": "dft", "energy_above_hull_meV_per_atom": 0, "magnetic_order": "ferromagnetic"}, "notes_on_the_results": {"notes": ["Those differ slightly, which adds to the error of any difference between the runs, and can by itself fail a check.", "The cut breaks 38.3 Al–Al (2.71 to 3.08 Å), 8.2 Cr–Al (2.55 to 2.76 Å) and 6.8 Ce–Al (3.11 to 3.19 Å) bonds per nm², for the two new faces together.", "Another cut of this face gives 1.23 J/m²."]}, "run_times": {"this_property": ["The learned potential PET-OMat, first guess at the structure, which DFT may not use (46 atoms): 9 s on 4 vCPUs (Intel Xeon).", "The learned potential PET-OMat, screening and relaxations of candidate slabs, 4 runs: from 56 s (at most 96 atoms, 1 face) to 4.2 min (at most 200 atoms, 4 faces) on 16 vCPUs, summing to 7.9 min.", "r²SCAN relaxation in a fixed cell, 4 runs (92 atoms, spin-polarised, cell with vacuum): from 3.0 min (16 k-points, 5 steps) to 6.8 min (12 k-points, 6 steps) on 16 vCPUs, summing to 17 min.", "r²SCAN single point, 7 runs (spin-polarised): from 1.9 min (46 atoms, 288 k-points) to 9.6 min (46 atoms, 312 k-points) on 16 vCPUs, summing to 38 min.", "r²SCAN relaxation in a fixed cell, 2 runs (92 atoms, 16 k-points, spin-polarised, cell with vacuum, 5 steps): 22 to 82 min each on 16 vCPUs (Intel Xeon).", "r²SCAN single point, with its SCF unconverged (92 atoms, 36 k-points, spin-polarised, cell with vacuum): 64 min on 16 vCPUs (Intel Xeon).", "r²SCAN single point (92 atoms, 36 k-points, spin-polarised, cell with vacuum): 55 min on 32 vCPUs (Intel Xeon).", "r²SCAN single point (92 atoms, 36 k-points, spin-polarised, cell with vacuum): 83 min on 16 vCPUs (AMD EPYC).", "Together these used 113 vCPU-hours.", "These runs were for 6 cuts of its faces together."]}}